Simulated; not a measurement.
{"formula": "TiMnCoPt", "space_group": "Pmmm", "property": "magnetic ground state among collinear orders", "method": {"name": "r²SCAN", "program": "dft", "known_error": "On metals of V to Ni other than oxides and halides in our tests, it told rightly whether a magnet has a net moment or is an antiferromagnet in 82 of 96, made strong magnets' net moments 14% too large on average, and gave moments to 13 of 22 that have no magnetic order. Its competing phases and elements may have used any of our builds. Put on one zero, their energies agreed within 0.13 meV per atom in nine of ten, but about one magnetic run in fifty ended in another state."}, "notes": ["The moments are spins alone, and a site's is that within a sphere whose radius is about 0.4 of its atom's shortest bond.", "The values with spin–orbit coupling rest on a further run, with no atom moved and the spins started along c. All the others leave it out.", "Moments that are too large can reverse the polarisation's sign, as they do in iron.", "r²SCAN puts the magnetic metals Cr, Fe and Co too low in energy beside many of their compounds, so one that has been made can seem unstable, most of all where that element is among its competing phases.", "In our tests r²SCAN made most magnetic metals' net moments too large, a few by over half. A weak moment can be several times too large, and even a large one may not be real."], "caution": "Some of these results are doubtful; see the notes after them.", "values": {"magnetic_order": "ferrimagnetic", "kind_of_order_is_decided_in_this_method": true, "net_moment_μB_per_formula_unit": 4.14, "magnetisation_T": 0.87, "site_moments_μB": {"Ti": -0.71, "Mn": 3.55, "Co": 1.55, "Pt": 0.1}, "spin_polarisation_at_fermi_level_percent": -60, "with_spin_orbit": {"sizes_of_spin_moments_μB": {"Ti": 0.69, "Mn": 3.55, "Co": 1.55}, "net_spin_moment_μB_per_formula_unit": 4.16}, "without_it_on_the_same_k_points": {"sizes_of_spin_moments_μB": {"Ti": 0.71, "Mn": 3.55, "Co": 1.55}, "net_spin_moment_μB_per_formula_unit": 4.14}, "list_of_orders": [{"order": "parallel spins on Mn and Co with Ti opposed", "energy_meV_per_magnetic_atom": 0}, {"order": "spins opposed in none of the Co–Mn pairs at 2.65 Å, none of the Mn–Mn pairs at 3.46 Å and half at 4.02 Å", "energy_meV_per_magnetic_atom": 32}, {"order": "spins opposed in none of the Co–Mn pairs at 2.65 Å, none of the Mn–Mn pairs at 3.46 Å and all at 4.02 Å", "energy_meV_per_magnetic_atom": 56}, {"order": "spins opposed in all of the Co–Mn pairs at 2.65 Å, none of the Mn–Mn pairs at 3.46 Å and all at 4.02 Å", "energy_meV_per_magnetic_atom": 207}, {"order": "Co opposed to Mn (spins opposed in all of the Co–Mn pairs at 2.65 Å, none of the Mn–Mn pairs at 3.46 Å and none at 4.02 Å)", "energy_meV_per_magnetic_atom": 291}]}, "structure": {"cell": {"a": 3.459, "b": 4.019, "c": 4.005}, "sites": [["Ti", "1a", 0, 0, 0], ["Mn", "1g", 0, 0.5, 0.5], ["Co", "1f", 0.5, 0.5, 0], ["Pt", "1d", 0.5, 0, 0.5]], "relaxed_in": "r²SCAN", "starting_structure": "a calculated one from the Open Quantum Materials Database"}, "ground_state": {"method": "r²SCAN", "program": "dft", "energy_above_hull_meV_per_atom": 52}, "notes_on_the_results": {"notes": ["By their coarse meshes of k-points, the list's energies can be several meV off.", "The polarisation is averaged over about 0.1 eV, and is negative since it favours the minority spin.", "This is the lowest state found from 12 collinear starts. The list's distances and energies, per Mn or Co atom, are from rougher runs with fewer k-points, on the structure relaxed from parallel spins. With the two compared states relaxed and with the full k-points, the best other state of short period whose large spins aren't parallel (spins opposed in none of the Co–Mn pairs at 2.65 Å, none of Mn–Mn at 3.46 Å and all at 4.02 Å) lies 21 meV per Mn or Co atom higher. An order that turns over less often, as with two layers up and two down, or unevenly, as with one spin in four, lies closer to parallel spins, at +16.9 meV per Mn or Co atom with the full k-points, but isn't counted as the best other state. The list leaves out further states, from +103 up.", "The best other state, which lay at +56 meV per Mn or Co atom in the rougher runs, has relaxed into a structure that differs from the ground state's by a strain of up to 6.6%. A start with parallel spins that is relaxed from there reaches no clearly lower form."]}}